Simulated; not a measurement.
{"formula": "ZnSe", "space_group": "F-43m", "property": "an insulator's gap by GW with its levels iterated, and r²SCAN's screening held", "method": {"name": "evGW₀, starting from the crystal as relaxed in r²SCAN", "program": "VASP 6.6.1; our DFT code", "as_run": ["evGW₀, by VASP on top of our DFT code's G₀W₀, on the structure that r²SCAN relaxed in our DFT code, without spin–orbit coupling or phonons. The levels in G are iterated, while the orbitals and the screening stay r²SCAN's."], "by_quantity": ["band gap, least direct gap: evGW₀"], "in_general": "The quasiparticle levels are put back into the Green's function until they reproduce themselves, while the orbitals and the screening stay r²SCAN's. That suits s and p semiconductors, and fails where r²SCAN's bands are poor. Spin–orbit coupling and phonons are left out. On nine simple solids it missed measured gaps, with phonons' effect removed, by 0.1 eV on average and 0.4 at worst. Our DFT code calculates the first step and VASP the further cycles. Our own scripts extrapolate the first step in plane waves and k-points, add the cycles' change, and interpolate onto denser bands."}, "notes": ["evGW₀, by VASP on top of our DFT code's G₀W₀, on the structure that r²SCAN relaxed in our DFT code, without spin–orbit coupling or phonons. The levels in G are iterated, while the orbitals and the screening stay r²SCAN's.", "Convergence: the first step is our DFT code's, extrapolated in its k-mesh and basis. What the cycles add to it is VASP's, on 64 k-points with the screening cut off at 100 eV. The numerical error is about ±0.10 eV, its largest part from the first step's extrapolations."], "structure": {"cell": {"a": 5.666}, "sites": [["Zn", "4a", 0, 0, 0], ["Se", "4c", 0.25, 0.25, 0.25]], "relaxed_in": "r²SCAN", "starting_structure": "a measured one from the Crystallography Open Database"}, "values": {"band_gap_by_evGW₀_in_eV": 2.93, "least_direct_gap_by_evGW₀_in_eV": 2.93}, "notes_on_the_results": {"notes": ["Band gap by evGW₀: 2.93 eV, direct, at Γ.", "Between the two edge states r²SCAN gives a gap of 1.86 eV, one step of GW from it gives 2.76 and evGW₀ gives 2.93.", "One step keeps only the share Z of the correction, 0.78 at the top and 0.81 at the bottom, and iterating the levels restores part of the rest."], "on_the_method": {"caveats": ["The numerical error is about ±0.10 eV, its largest part from the first step's extrapolations."], "uncertainty_of_the_calculation": {"band gap": "0.1 eV"}}}, "run_times": {"this_calculation": ["Our DFT code, G₀W₀@r²SCAN quasiparticle energies with their ground state, 6 runs (2 atoms): from 2 s (2×2×2 k-mesh, 117 bands, 100 eV screening cutoff) to 1.9 min (2×2×2 k-mesh, 1,536 bands, 600 eV screening cutoff) on 4 vCPUs (Intel Xeon), summing to 2.9 min.", "Our DFT code, r²SCAN single point with band energies (2 atoms, 6×6×6 k-mesh, bands at 4 k-points): 1 s on 4 vCPUs (Intel Xeon)."]}}